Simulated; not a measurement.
{"formula": "Cs2AgBiCl6", "space_group": "Fm-3m", "property": "lattice thermal conductivity", "of": {"temperature_K": 600}, "method": {"name": "the phonons' Boltzmann equation by relaxation times, with three-phonon and isotope scattering, and wave-like tunnelling between branches, on forces from r²SCAN+rVV10", "program": "The DFT code and phono3py 4.13, with our own scripts for the force constants", "known_error": "In our tests near 300 K, some in PBEsol, crystals that were too anharmonic for this method or had imaginary modes came out at 0.3 to 4 times the measured value."}, "notes": ["The vibrations are calculated without spin–orbit coupling, which can shift them with such heavy atoms.", "The remaining notes are on the crystal's structure and ground state.", "r²SCAN+rVV10 puts Cu's and Ag's filled d levels too high, so such a compound's gap is typically 1 to 2 eV too narrow, and can close.", "With spin–orbit coupling a gap in r²SCAN+rVV10 is usually too narrow, so it needn't be nearer the real one than the gap without."], "caution": "Some of these results are doubtful; see the notes after them.", "structure": {"cell": {"a": 10.719}, "sites": [["Cs", "8c", 0.25, 0.25, 0.25], ["Ag", "4a", 0, 0, 0], ["Bi", "4b", 0.5, 0.5, 0.5], ["Cl", "24e", 0.2486, 0, 0]], "relaxed_in": "r²SCAN+rVV10", "starting_structure": "a measured one from the Crystallography Open Database"}, "values": {"conductivity_W_per_m_K": null}, "ground_state": {"method": "r²SCAN+rVV10", "program": "dft", "energy_above_hull_meV_per_atom": 0, "magnetic_order": "none"}, "notes_on_the_results": {"notes": ["The conductivity isn't settled, since the fitted force constants give imaginary phonons, among them one of 12i cm⁻¹ at Γ, with 100% of its kinetic energy on Cl, so the crystal may be unstable at 0 K in this method, though the error from the fit or the k-points can be as large in a soft mode.", "With the imaginary modes simply left out, phono3py gives 0.30 W/(m K) at 600 K, as a mean over directions. That is by relaxation times and tunnelling, and without four-phonon scattering. It may be far off, and counts as no value. In our test in DFT, five real crystals with modes of up to 110i cm⁻¹ came out at 0.3 to 1.9 times their measured conductivities.", "In its harmonic spectrum, by frozen waves, a mode at Γ or on the zone's boundary is too soft, beside the calculation's noise, to be sure of its frequency or that it's real."]}, "run_times": {"this_property": ["Drawing of randomly displaced supercells: 1 s on 4 vCPUs (Intel Xeon).", "r²SCAN+rVV10 single point, 38 runs: from 14 s (40 atoms, 2 k-points) to 30 s (50 atoms, 2 k-points) on 4 vCPUs (AMD EPYC), summing to 12 min.", "r²SCAN+rVV10 single point, 18 runs: from 8 s (40 atoms, 4 k-points) to 18 s (50 atoms, 2×2×2 k-mesh) on 16 vCPUs (AMD EPYC), summing to 3.4 min.", "r²SCAN DFPT permittivity and Born charges with their ground state (10 atoms, 3×3×3 k-mesh, further k-points of its own for the field's response): 25 s on 4 vCPUs (AMD EPYC).", "phono3py, harmonic phonons, after a fit of force constants to given forces (10 atoms, 729 q-points): 8 s on 16 vCPUs (AMD EPYC).", "phono3py, phonon Boltzmann transport by relaxation times with three-phonon scattering, after a fit of force constants to given forces (10 atoms, 729 q-points): 18 s on 16 vCPUs (AMD EPYC).", "Together these used 1.9 vCPU-hours."]}}